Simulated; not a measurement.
{"formula": "Ba2MgAg4Ga3", "space_group": "P-4m2", "property": "plasma frequency and Fermi velocity", "method": {"name": "r²SCAN", "program": "The DFT code and BoltzTraP2 26.3.1", "known_error": "In our tests on 28 metals, its plasma frequencies missed the measured ones by 13% in the median and were mostly too high, most of all in the magnets Fe and FeSn, at 1.7 and 2.6 times the measured."}, "notes": ["BoltzTraP2 interpolated the bands from 550 irreducible k-points. The sums over the Fermi surface are at 300 K, without spin–orbit coupling. The plasma frequency is Drude's, unscreened. All electrons are taken to have one mean free path λ, which isn't calculated. Correlations that make electrons heavier are left out."], "structure": {"cell": {"a": 4.659, "c": 11.078}, "sites": [["Ba", "2g", 0, 0.5, 0.2577], ["Mg", "1a", 0, 0, 0], ["Ag", "1c", 0.5, 0.5, 0.5], ["Ag", "1d", 0, 0, 0.5], ["Ag", "2g", 0, 0.5, 0.8653], ["Ga", "1b", 0.5, 0.5, 0], ["Ga", "2g", 0, 0.5, 0.6178]], "relaxed_in": "r²SCAN", "starting_structure": "a calculated one from the Alexandria database"}, "values": {"plasma_frequency_eV": 3.98, "rms_fermi_velocity_1e5_m_per_s": 4.54, "resistivity_times_mean_free_path_1e-16_ohm_m2": 15.4, "lowest_plasma_frequency_eV": 3.27, "highest_plasma_frequency_eV": 4.29, "resistivity_times_mean_free_path_along_best_axis_1e-16_ohm_m2": 12.9, "resistivity_times_mean_free_path_along_worst_axis_1e-16_ohm_m2": 24.5}, "ground_state": {"method": "r²SCAN", "program": "dft", "energy_above_hull_meV_per_atom": 76, "magnetic_order": "none"}, "notes_on_the_results": {"notes": ["The plasma frequency is 4.29 eV in the ab plane and 3.27 along c, with a root mean square of 3.98. On their own k-mesh, these sums have 0.70 states per eV and atom at the Fermi level.", "The resistivity times λ is 12.9 × 10⁻¹⁶ Ω m² in the ab plane and 24.5 along c, with a harmonic mean of 15.4."]}, "run_times": {"this_property": ["r²SCAN single point with band energies (10 atoms, 196 k-points, bands at 40 k-points): 34 s on 4 vCPUs (AMD EPYC).", "r²SCAN single point with band energies, 6 runs (10 atoms, 196 k-points): from 17 s (bands at 93 k-points) to 44 s (bands at 320 k-points) on 16 vCPUs (AMD EPYC), summing to 3.2 min.", "BoltzTraP2, band interpolation and Boltzmann transport, 4 runs (10 atoms, 8 bands): from 3 s (40 irreducible k-points) to 6 s (550 irreducible k-points) on 4 vCPUs (AMD EPYC), summing to 18 s.", "Together these used 54 vCPU-minutes."]}}